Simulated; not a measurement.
{"formula": "Ba2ZnThTe5", "space_group": "Cmc2_1", "property": "relaxed structure and formation energy", "method": {"name": "r²SCAN+rVV10", "program": "our DFT code"}, "notes": ["The values with spin–orbit coupling rest on a further run, with no atom moved. All the others leave it out. In our tests on ThN and ThTe, the coupling raised the formation energy by 0.01 eV per atom in our DFT code, but by 0.06 and 0.03 in VASP.", "The hull is built from a list of measured and predicted phases of these elements, in the same method. Most of those were relaxed by a learned potential and then loosely by DFT, which in a few left the potential's cell as it was.", "In our tests the cohesive energies of Th to Cm missed by up to 1 eV per atom.", "A label such as Ba1 counts that element's sites, in the structure's order.", "The formation energy is relative to bcc Ba, hcp Zn, fcc Th and trigonal Te.", "Our list of phases has no other structure of this formula, so none was compared.", "Thorium has no stable isotope, so this crystal is radioactive.", "Without spin–orbit coupling, a narrow gap in r²SCAN+rVV10 of a compound of Sb, Te, Hg or Tl can be too wide as well as too narrow.", "With spin–orbit coupling a gap in r²SCAN+rVV10 is usually too narrow, so it needn't be nearer the real one than the gap without."], "values": {"formation_energy_eV_per_atom": -1.543, "energy_above_hull_meV_per_atom": 3, "cohesive_energy_eV_per_atom": 4.32, "band_gap_eV": 0.9, "gap_is_direct": false, "least_direct_gap_eV": 1.01, "density_g_per_cm3": 6.22, "volume_Å3_per_atom": 35.91, "magnetic_order": "none", "formation_energy_with_spin_orbit_eV_per_atom": -1.538, "band_gap_with_spin_orbit_eV": 0.75, "least_direct_gap_with_spin_orbit_eV": 0.87, "dimensions_of_bonding": 3, "is_polar": true, "nearest_neighbours_Å": {"Zn–Te": 2.58, "Th–Te": 3.08, "Ba–Te": 3.41}, "neighbours": {"Ba1": "8 Te at 3.43 to 3.85 Å", "Ba2": "8 Te at 3.41 to 4.26 Å [1 more Te at 4.53 Å]", "Zn": "4 Te (1 at 2.58, 2 at 2.72 and 1 at 2.84 Å) [ZnTe₄ tetrahedron, uneven bonds, angles 98 to 115°]", "Th": "6 Te (1 at 3.08, 3 at 3.13 and 2 at 3.17 Å) [ThTe₆ octahedron, angles 87 to 94°]", "Te1": "2 Zn at 2.72 Å (115° apart), 1 Th at 3.13 Å and 2 Ba at 3.85 and 4.26 Å", "Te2": "2 Th at 3.13 Å (94° apart) and 3 Ba (2 at 3.63 and 1 at 3.65 Å)", "Te3": "1 Zn at 2.84 Å, 2 Th at 3.17 Å and 3 Ba (2 at 3.72 and 1 at 3.80 Å)", "Te4": "1 Th at 3.08 Å and 4 Ba (2 at 3.47 and 2 at 3.48 Å)", "Te5": "1 Zn at 2.58 Å and 4 Ba (2 at 3.41 and 2 at 3.43 Å)"}, "shortest_distances_of_other_pairs_Å": {"Zn–Th": 3.85}, "lowest_mixture_of_other_formulas": [{"formula": "BaTh2Te5", "space_group": "I4/mcm", "share_of_atoms": 0.444, "formation_energy_eV_per_atom": -1.627, "structure_is_by_analogy": true}, {"formula": "BaTe", "space_group": "Fm-3m", "share_of_atoms": 0.333, "formation_energy_eV_per_atom": -2.114, "structure_is_from": "the Materials Project"}, {"formula": "ZnTe", "space_group": "F-43m", "share_of_atoms": 0.222, "formation_energy_eV_per_atom": -0.534, "structure_is_from": "the Materials Project"}], "energy_above_that_mixture_meV_per_atom": 3}, "structure": {"cell": {"a": 4.578, "b": 19.937, "c": 14.162}, "sites": [["Ba", "4a", 0, 0.1154, 0], ["Ba", "4a", 0, 0.1189, 0.3583], ["Zn", "4a", 0, 0.4431, 0.2606], ["Th", "4a", 0, 0.1977, 0.669], ["Te", "4a", 0, 0.0409, 0.6591], ["Te", "4a", 0, 0.2979, 0.0188], ["Te", "4a", 0, 0.3079, 0.3234], ["Te", "4a", 0, 0.3518, 0.6783], ["Te", "4a", 0, 0.5009, 0.4235]], "relaxed_in": "r²SCAN+rVV10", "before_relaxation": {"source": "a calculated one from the Alexandria database", "space_group": "Cmc2_1", "cell": {"a": 4.613, "b": 20.446, "c": 14.208}, "sites": [["Ba", "4a", 0, 0.1132, 0], ["Ba", "4a", 0, 0.1201, 0.3643], ["Zn", "4a", 0, 0.4391, 0.2483], ["Th", "4a", 0, 0.2018, 0.6686], ["Te", "4a", 0, 0.0492, 0.6438], ["Te", "4a", 0, 0.2927, 0.0187], ["Te", "4a", 0, 0.308, 0.3214], ["Te", "4a", 0, 0.3528, 0.6799], ["Te", "4a", 0, 0.4987, 0.4113]]}}, "notes_on_the_results": {"notes": ["DFT reaches this structure both by itself and after a learned potential has taken the relaxation's first steps. No distortion of lower symmetry was looked for, except any that an order of spins or orbitals brings, so the crystal may be unstable against one.", "Through its 8 Te, Ba1 shares faces with 3 Ba, edges with 3 Ba, 2 Zn and 3 Th, and corners with 4 Ba, 2 Zn and 3 Th. Through its 8 Te, Ba2 shares faces with 3 Ba, edges with 3 Ba, 2 Zn and 3 Th, and corners with 4 Ba, 1 Zn and 3 Th. Through its 4 Te, Zn shares edges with 4 Ba and 2 Th, and corners with 3 Ba and 2 Zn (Zn–Te–Zn 115°). Through its 6 Te, Th shares edges with 6 Ba, 2 Zn and 2 Th, and corners with 6 Ba.", "No moments survive from a start with parallel spins.", "The band gap is indirect, from Γ to the zone-boundary point k = (0, 1, 0). The least direct gap lies at the zone-boundary point k = (0, 1, 0). Here k is in the reciprocal axes of the conventional cell."], "on_the_method": {"known_error": "On compounds with a large volume per atom in our tests, it missed measured formation enthalpies by 0.06 eV per atom and volumes by 1.7% on average. Its competing phases and elements may have used any of our builds. Put on one zero, their energies agreed within 0.13 meV per atom in nine of ten, but about one magnetic run in fifty ended in another state."}}, "run_times": {"relaxation_and_ground_state": ["The learned potential PET-MAD, first guess at the structure, which DFT may not use (18 atoms): 16 s on 4 vCPUs (AMD EPYC).", "Our DFT code, r²SCAN+rVV10 single point, 3 runs (18 atoms, 20 k-points): from 27 s to 80 s (spin-polarised) on 4 vCPUs (Intel Xeon), summing to 2.8 min.", "Our DFT code, r²SCAN+rVV10 single point (18 atoms, 80 k-points): 37 s on 16 vCPUs (Intel Xeon).", "Our DFT code, r²SCAN+rVV10 relaxation, 4 runs (18 atoms): from 32 s (10 k-points, 8 steps) to 45 s (20 k-points, 8 steps) on 16 vCPUs (Intel Xeon), summing to 2.5 min.", "Our DFT code, r²SCAN+rVV10 single point with band energies, 2 runs (18 atoms, 40 k-points): 39 s (bands at 18 k-points) and 65 s (bands at 67 k-points) on 16 vCPUs (Intel Xeon).", "Our DFT code, r²SCAN+rVV10+SOC single point with band energies, 2 runs (18 atoms, 20 k-points): 57 s (bands at 9 k-points) and 75 s (with a search for the band edges over many further k-points) on 16 vCPUs (Intel Xeon).", "Together these used 2.1 vCPU-hours."]}}